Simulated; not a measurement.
{"formula": "CuSnSb", "space_group": "P3m1", "property": "band gap", "method": {"name": "HSE06, without phonons or spin–orbit coupling, but for the values that name the coupling", "program": "dft", "known_error": "In our tests HSE06 closed several narrow gaps, of up to 0.3 eV, and an optical one of 0.75 eV. A zero can also be false where the real crystal has a lower symmetry."}, "structure": {"cell": {"a": 4.047, "c": 4.781}, "sites": [["Cu", "1a", 0, 0, 0], ["Sn", "1b", "1/3", "2/3", 0.271], ["Sb", "1c", "2/3", "1/3", 0.767]], "relaxed_in": "r²SCAN+rVV10", "starting_structure": "a calculated one from the Alexandria database"}, "values": {"band_gap_eV": 0.0, "band_gap_with_spin_orbit_eV": 0.0}, "ground_state": {"method": "r²SCAN+rVV10", "program": "dft", "energy_above_hull_meV_per_atom": 115, "band_gap_eV": 0.0, "band_gap_with_spin_orbit_eV": 0.0, "magnetic_order": "none"}, "notes_on_the_results": {"notes": ["When HSE06 is made self-consistent with spin–orbit coupling, there is still no gap."]}, "run_times": {"this_property": ["HSE06 single point with band energies (3 atoms, 288 k-points, bands at 3 k-points): 32 s on 16 vCPUs (Intel Xeon).", "r²SCAN+SOC single point with band energies (3 atoms, 448 k-points, with a search for the band edges over many further k-points): 21 s on 4 vCPUs (Intel Xeon).", "HSE06+SOC single point (3 atoms, 288 k-points): 33 s on 16 vCPUs (AMD EPYC).", "r²SCAN single point, 2 runs (3 atoms): 5 s (144 k-points) and 34 s (3,888 k-points) on 4 vCPUs (Intel Xeon).", "r²SCAN single point with band energies (3 atoms, 800 k-points, bands at 376 k-points): 25 s on 4 vCPUs (Intel Xeon).", "Together these used 23 vCPU-minutes."]}}